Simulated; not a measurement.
{"formula": "ZrPd4Zn5", "space_group": "P4/mmm", "property": "plasma frequency and Fermi velocity", "method": {"name": "r²SCAN", "program": "The DFT code and BoltzTraP2 26.3.1", "known_error": "In our tests on 28 metals, its plasma frequencies missed the measured ones by 13% in the median and were mostly too high, most of all in the magnets Fe and FeSn, at 1.7 and 2.6 times the measured."}, "notes": ["BoltzTraP2 interpolated the bands from 344 irreducible k-points. The sums over the Fermi surface are at 300 K, without spin–orbit coupling. The plasma frequency is Drude's, unscreened. All electrons are taken to have one mean free path λ, which isn't calculated. Correlations that make electrons heavier are left out."], "structure": {"cell": {"a": 3.099, "c": 15.393}, "sites": [["Zr", "1a", 0, 0, 0], ["Pd", "2g", 0, 0, 0.2154], ["Pd", "2g", 0, 0, 0.4051], ["Zn", "1d", 0.5, 0.5, 0.5], ["Zn", "2h", 0.5, 0.5, 0.1228], ["Zn", "2h", 0.5, 0.5, 0.3096]], "relaxed_in": "r²SCAN", "starting_structure": "a calculated one from the Alexandria database"}, "values": {"plasma_frequency_eV": 4.93, "rms_fermi_velocity_1e5_m_per_s": 6.05, "resistivity_times_mean_free_path_1e-16_ohm_m2": 12.8, "lowest_plasma_frequency_eV": 3.35, "highest_plasma_frequency_eV": 5.55, "resistivity_times_mean_free_path_along_best_axis_1e-16_ohm_m2": 10.0, "resistivity_times_mean_free_path_along_worst_axis_1e-16_ohm_m2": 28.5}, "ground_state": {"method": "r²SCAN", "program": "dft", "energy_above_hull_meV_per_atom": 42, "magnetic_order": "none"}, "notes_on_the_results": {"notes": ["The plasma frequency is 5.55 eV in the ab plane and 3.35 along c, with a root mean square of 4.93. On their own k-mesh, these sums have 0.38 states per eV and atom at the Fermi level.", "The resistivity times λ is 10.0 × 10⁻¹⁶ Ω m² in the ab plane and 28.5 along c, with a harmonic mean of 12.8."]}, "run_times": {"this_property": ["r²SCAN single point with band energies (10 atoms, 324 k-points, bands at 63 k-points): 21 s on 4 vCPUs (AMD EPYC).", "r²SCAN single point with band energies, 4 runs (10 atoms, 324 k-points): from 10 s (bands at 144 k-points) to 17 s (bands at 320 k-points) on 16 vCPUs (AMD EPYC), summing to 56 s.", "BoltzTraP2, band interpolation and Boltzmann transport, 3 runs (10 atoms, 9 bands): from 8 s (63 irreducible k-points) to 11 s (344 irreducible k-points) on 4 vCPUs (AMD EPYC), summing to 30 s.", "Together these used 18 vCPU-minutes."]}}